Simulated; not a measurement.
{"material": "amorphous SiO₂/largely crystalline HfO₂ with an oxide layer of 75% Al and 25% Ca", "family": "dipole layers between amorphous silica and largely crystalline hafnia", "design": {"dopant": "Ca", "codopant": "Al", "share": 75}, "added_cations_1e14_per_cm2": {"Al": 5.44, "Ca": 1.81}, "method": "Learned potentials made this structure. NEP89 quenched the two films, and PET-MAD relaxed them, and then, with every mass set to 25 u, melted the middle of the stack at 5000 K, held it at 3200 K for 4.5 ps, cooled it to 1400 K in 9 ps and then to 100 K, and relaxed it. r²SCAN at 500 eV (PAW, Γ point, dipole correction) then relaxed it for up to 12 steps, towards 0.12 eV/Å. Atoms tagged 0 stayed where the potentials put them, and those tagged 2 moved as one body. The undoped stacks' and crystalline oxides' values were calculated beforehand in the DFT code, with the same PAW files. A threshold shift is the vacuum step of a blank, which is the same stack with a layer of HfO₂, less this stack's.", "check_against_measurements": "This method missed its check: for six elements, differences between mean shifts were 0.32 V off, where 0.25 was allowed and predicting no change gives 0.44. That supports a large change's direction, and not its size. The other quantities are unchecked. Measured with Al alone, in other stacks: +40 mV for each 10¹⁴/cm² (Suarez-Segovia et al., IEEE Electron Device Letters), and +0.12 V for 0.56 nm of its oxide (Zheng et al., IEEE Transactions on Electron Devices, 2022). No measured shift was compared for Ca.", "limits": "There is no silicon channel, gate metal or fixed charge, and the layer was put at the interface by hand. The potentials have no explicit long-range electrostatics. PET-MAD's energies favour large dipoles more than r²SCAN's do, so it probably exaggerates differences between layers. The slab's free faces can set its gap. The melt's height is fixed by an assumed volume for each oxide, which the added thickness mostly repeats.", "note": "This is one small glass. Its step scatters from glass to glass by 0.6 to 1.2 V, depending on the layer, so only the mean of many is a prediction. A state's shares are as the DFT code divides it among the atoms, and another division would give other shares.", "zero_of_the_shifts": "The blank only adds HfO₂ to HfO₂, which should shift nothing, yet its vacuum step lies 0.26 ± 0.05 V from that of the stack with no layer, for an unknown cause. So the zero of these shifts is unsure by about that much, and those from the blank were mostly more negative than the measured ones. This layer's mean shift is negative from the blank and positive from the stack with no layer, so the calculation doesn't show which way it moves a threshold.", "threshold_shift_of_all_cells_V": {"mean": -0.211, "standard_error": 0.076, "cells": 126, "mean_from_the_stack_with_no_layer": 0.06}, "r2SCAN": {"vacuum_step_hafnia_less_silica_eV": -1.056, "slab_gap_eV": 4.074, "highest_filled_state_shares": {"O": 0.93, "Si": 0.0, "Hf": 0.07, "Al": 0.0, "Ca": 0.0}, "lowest_empty_state_shares": {"O": 0.39, "Si": 0.0, "Hf": 0.61, "Al": 0.0, "Ca": 0.0}, "threshold_shift_V": 0.09, "largest_force_left_eV_per_angstrom": 0.118, "dopants": {"Al": {"effective_coordination_number": 4.46, "oxygen_bond_angstrom": 1.807, "share_of_its_oxygens_on_Si": 0.38, "share_of_its_oxygens_on_Hf": 0.62}, "Ca": {"effective_coordination_number": 5.8, "oxygen_bond_angstrom": 2.393, "share_of_its_oxygens_on_Si": 0.54, "share_of_its_oxygens_on_Hf": 0.62}}, "Si_O_Si_bridges": 42, "oxygens_on_one_Si": 12, "O_O_bonds": 0}, "HSE06_on_that_structure": {"vacuum_step_hafnia_less_silica_eV": -1.17, "slab_gap_eV": 5.127}, "structure_from_the_learned_potentials": {"cell_angstrom": [10.5, 10.5, 28.0], "elements": "O Si Si Si O O O Si O O O O O O O Si O O Si Si O O Si O O Si O O Si O Si O Si O Si O O O Si O O O O O Si Si O O O Si O O O O Si O O Si O O O O O Si O Si O Si Si Si O O O O Hf O O O Hf Hf O Hf O Hf Hf O O Hf O O O O Hf O O O O Hf Hf O O O Hf O O Hf O O O O Hf O Hf Hf O O Hf Hf Hf O O O O O O O O O Hf O O Hf Hf Hf Hf O O O O Hf O O O O O O Al O O Al O Al O O O O O Al Al Ca O Al Ca", "tags": "0001010110010101001110110111000101111000000100001001010101111010110001011212121111122222121211121222222211212221121212112122121111212212112221111111111111111111111", "positions_angstrom": [[7.743, 0.365, 5.513], [9.655, 6.299, 8.132], [7.18, 1.645, 6.388], [8.306, 0.24, 11.086], [1.966, 5.513, 5.715], [2.872, 3.904, 9.694], [10.245, 7.582, 7.347], [1.933, 9.182, 10.259], [1.206, 2.266, 10.902], [6.762, 8.245, 5.319], [7.498, 1.3, 7.966], [9.508, 0.935, 10.286], [8.402, 5.485, 7.482], [3.19, 8.791, 13.217], [0.429, 5.288, 8.054], [9.089, 4.166, 13.232], [3.124, 0.401, 6.74], [3.268, 7.054, 7.478], [10.129, 8.594, 12.052], [1.966, 3.696, 10.998], [6.832, 7.009, 11.786], [9.973, 4.476, 5.762], [5.505, 6.184, 11.244], [4.451, 6.979, 12.224], [5.882, 6.712, 7.306], [9.864, 4.66, 10.37], [8.811, 9.598, 12.099], [7.3, 10.026, 10.028], [1.796, 0.036, 7.61], [5.55, 1.588, 6.189], [4.544, 6.226, 8.064], [0.362, 8.997, 10.64], [3.195, 3.532, 8.156], [9.325, 6.069, 9.71], [3.389, 10.292, 12.603], [7.359, 1.185, 11.976], [8.926, 4.215, 11.621], [1.057, 1.199, 8.504], [6.973, 10.341, 8.515], [4.412, 6.795, 5.18], [4.245, 4.676, 7.682], [9.366, 8.758, 5.328], [4.045, 2.17, 8.265], [2.744, 3.838, 12.427], [7.913, 9.271, 5.908], [8.308, 4.665, 6.084], [7.144, 5.593, 5.281], [2.264, 9.379, 8.655], [3.285, 0.711, 13.937], [2.872, 6.86, 5.9], [5.365, 10.351, 8.157], [4.99, 6.35, 9.674], [7.734, 9.245, 7.557], [2.581, 7.801, 10.778], [6.051, 6.814, 5.694], [9.911, 3.324, 9.374], [7.751, 3.126, 6.058], [5.896, 1.041, 12.641], [0.38, 8.97, 13.431], [1.907, 6.464, 13.047], [9.622, 7.093, 12.151], [1.903, 3.441, 7.144], [4.976, 10.27, 12.051], [0.908, 4.65, 6.621], [0.856, 4.872, 10.961], [2.905, 7.433, 12.329], [0.64, 10.018, 6.639], [0.274, 8.526, 6.147], [4.538, 0.976, 7.307], [0.161, 1.906, 9.701], [1.712, 7.989, 5.51], [8.715, 2.876, 14.109], [8.755, 4.196, 19.06], [2.216, 5.77, 20.999], [0.053, 2.808, 15.34], [10.189, 2.275, 20.793], [6.029, 0.475, 14.202], [2.217, 9.271, 21.002], [5.19, 2.34, 18.63], [4.608, 5.63, 18.768], [8.868, 0.653, 18.432], [8.045, 5.998, 18.783], [2.606, 7.05, 15.897], [3.683, 9.27, 22.4], [6.347, 0.527, 21.298], [7.462, 2.278, 21.0], [4.934, 5.776, 20.815], [6.347, 7.525, 21.298], [3.705, 2.382, 16.925], [4.978, 0.524, 22.772], [8.815, 7.848, 18.33], [7.793, 4.027, 22.816], [4.721, 9.547, 18.678], [6.138, 4.188, 19.057], [0.019, 0.966, 14.728], [7.46, 9.276, 21.003], [8.019, 8.012, 14.35], [3.682, 2.269, 22.4], [8.939, 2.275, 22.38], [10.232, 7.525, 22.747], [7.791, 0.528, 22.815], [10.188, 5.774, 20.792], [3.682, 5.77, 22.397], [4.934, 9.275, 20.816], [3.64, 9.879, 16.838], [4.559, 1.019, 15.487], [2.534, 7.519, 22.816], [7.528, 5.972, 16.854], [2.535, 4.02, 22.815], [4.978, 7.521, 22.773], [1.103, 0.52, 21.28], [0.157, 4.344, 13.725], [2.277, 8.376, 17.214], [1.103, 4.02, 21.278], [6.239, 1.602, 16.91], [2.534, 0.52, 22.82], [9.769, 2.601, 18.563], [8.939, 5.774, 22.38], [2.22, 2.195, 18.551], [4.894, 2.984, 14.788], [10.233, 4.022, 22.748], [6.263, 6.996, 19.149], [10.23, 0.525, 22.748], [4.978, 4.024, 22.774], [0.967, 3.642, 19.19], [4.935, 2.277, 20.817], [6.259, 0.554, 19.189], [5.003, 2.278, 12.323], [10.108, 9.386, 18.631], [1.127, 8.05, 18.915], [2.217, 2.269, 21.002], [9.915, 9.705, 15.006], [1.102, 7.521, 21.278], [8.938, 9.274, 22.38], [7.258, 7.893, 16.258], [7.462, 5.775, 21.001], [3.762, 0.845, 19.002], [9.124, 3.168, 16.687], [7.793, 7.524, 22.814], [6.347, 4.026, 21.298], [10.188, 9.275, 20.793], [0.972, 0.58, 19.189], [0.858, 2.141, 17.124], [6.249, 9.28, 17.437], [4.476, 5.182, 16.745], [8.272, 9.808, 16.228], [3.662, 3.847, 15.782], [3.641, 3.799, 18.977], [1.962, 3.84, 15.27], [4.165, 6.427, 15.457], [5.493, 4.714, 11.832], [1.923, 4.872, 13.751], [3.857, 5.13, 14.271], [3.814, 7.658, 18.477], [8.085, 5.3, 13.835], [5.509, 7.519, 15.317], [2.507, 10.384, 11.237], [4.541, 3.808, 13.001], [8.146, 6.815, 12.974], [5.832, 8.548, 13.293], [0.469, 9.255, 16.666], [7.342, 0.264, 17.552], [7.262, 3.82, 15.656]]}, "structure_after_r2SCAN": {"cell_angstrom": [10.5, 10.5, 28.0], "elements": "O Si Si Si O O O Si O O O O O O O Si O O Si Si O O Si O O Si O O Si O Si O Si O Si O O O Si O O O O O Si Si O O O Si O O O O Si O O Si O O O O O Si O Si O Si Si Si O O O O Hf O O O Hf Hf O Hf O Hf Hf O O Hf O O O O Hf O O O O Hf Hf O O O Hf O O Hf O O O O Hf O Hf Hf O O Hf Hf Hf O O O O O O O O O Hf O O Hf Hf Hf Hf O O O O Hf O O O O O O Al O O Al O Al O O O O O Al Al Ca O Al Ca", "tags": "0001010110010101001110110111000101111000000100001001010101111010110001011212121111122222121211121222222211212221121212112122121111212212112221111111111111111111111", "positions_angstrom": [[7.743, 0.365, 5.513], [9.655, 6.299, 8.132], [7.18, 1.645, 6.388], [8.276, 0.277, 11.06], [1.966, 5.513, 5.715], [2.845, 3.907, 9.678], [10.245, 7.582, 7.347], [1.856, 9.178, 10.22], [1.135, 2.287, 10.884], [6.762, 8.245, 5.319], [7.498, 1.3, 7.966], [9.468, 0.954, 10.24], [8.402, 5.485, 7.482], [3.172, 8.827, 13.149], [0.429, 5.288, 8.054], [9.014, 4.177, 13.102], [3.124, 0.401, 6.74], [3.268, 7.054, 7.478], [10.09, 8.612, 11.966], [1.901, 3.71, 10.95], [6.78, 7.068, 11.743], [9.973, 4.476, 5.762], [5.472, 6.218, 11.216], [4.395, 6.99, 12.184], [5.882, 6.712, 7.306], [9.812, 4.65, 10.289], [8.817, 9.686, 12.115], [7.314, 9.986, 10.016], [1.796, 0.036, 7.61], [5.55, 1.588, 6.189], [4.544, 6.226, 8.064], [0.272, 8.988, 10.524], [3.195, 3.532, 8.156], [9.292, 6.086, 9.688], [3.306, 10.323, 12.506], [7.267, 1.234, 11.853], [8.84, 4.194, 11.497], [1.057, 1.199, 8.504], [6.973, 10.341, 8.515], [4.412, 6.795, 5.18], [4.245, 4.676, 7.682], [9.366, 8.758, 5.328], [4.045, 2.17, 8.265], [2.678, 3.875, 12.361], [7.913, 9.271, 5.908], [8.308, 4.665, 6.084], [7.144, 5.593, 5.281], [2.264, 9.379, 8.655], [3.198, 0.774, 13.806], [2.872, 6.86, 5.9], [5.365, 10.351, 8.157], [4.955, 6.384, 9.657], [7.734, 9.245, 7.557], [2.521, 7.813, 10.737], [6.051, 6.814, 5.694], [9.884, 3.319, 9.286], [7.751, 3.126, 6.058], [5.783, 1.079, 12.473], [0.412, 8.968, 13.299], [1.824, 6.512, 12.973], [9.545, 7.132, 12.059], [1.903, 3.441, 7.144], [4.874, 10.298, 11.895], [0.908, 4.65, 6.621], [0.796, 4.882, 10.884], [2.854, 7.463, 12.282], [0.64, 10.018, 6.639], [0.274, 8.526, 6.147], [4.538, 0.976, 7.307], [0.127, 1.911, 9.662], [1.712, 7.989, 5.51], [8.636, 2.88, 13.954], [8.699, 4.256, 18.859], [2.158, 5.879, 20.747], [0.003, 2.834, 15.156], [10.131, 2.384, 20.541], [5.93, 0.506, 14.031], [2.158, 9.379, 20.75], [5.143, 2.471, 18.406], [4.53, 5.752, 18.542], [8.793, 0.741, 18.244], [7.997, 6.045, 18.563], [2.582, 7.092, 15.729], [3.624, 9.378, 22.148], [6.288, 0.635, 21.046], [7.404, 2.386, 20.748], [4.876, 5.884, 20.564], [6.288, 7.633, 21.046], [3.651, 2.467, 16.727], [4.919, 0.632, 22.52], [8.721, 7.939, 18.028], [7.734, 4.135, 22.564], [4.651, 9.663, 18.45], [6.094, 4.306, 18.83], [0.004, 1.01, 14.47], [7.401, 9.384, 20.751], [8.013, 8.065, 14.261], [3.624, 2.378, 22.148], [8.881, 2.383, 22.128], [10.173, 7.633, 22.495], [7.733, 0.636, 22.563], [10.129, 5.882, 20.541], [3.623, 5.878, 22.146], [4.876, 9.384, 20.564], [3.561, 9.968, 16.619], [4.478, 1.065, 15.335], [2.476, 7.628, 22.564], [7.484, 6.007, 16.652], [2.476, 4.128, 22.564], [4.919, 7.63, 22.521], [1.044, 0.628, 21.029], [0.086, 4.368, 13.573], [2.208, 8.439, 17.002], [1.044, 4.128, 21.026], [6.19, 1.722, 16.688], [2.476, 0.628, 22.569], [9.718, 2.672, 18.347], [8.881, 5.882, 22.128], [2.17, 2.288, 18.32], [4.82, 3.024, 14.592], [10.174, 4.13, 22.496], [6.21, 7.099, 18.881], [10.171, 0.633, 22.496], [4.919, 4.132, 22.522], [0.912, 3.739, 18.936], [4.877, 2.385, 20.565], [6.202, 0.67, 18.948], [4.892, 2.31, 12.132], [10.039, 9.492, 18.371], [1.036, 8.131, 18.688], [2.159, 2.377, 20.75], [9.848, 9.779, 14.786], [1.043, 7.629, 21.026], [8.88, 9.382, 22.128], [7.25, 7.972, 16.161], [7.403, 5.884, 20.749], [3.717, 0.947, 18.78], [9.077, 3.235, 16.486], [7.734, 7.633, 22.563], [6.288, 4.134, 21.047], [10.129, 9.383, 20.541], [0.911, 0.665, 18.95], [0.797, 2.164, 16.908], [6.177, 9.417, 17.204], [4.473, 5.23, 16.549], [8.246, 9.932, 16.052], [3.617, 3.92, 15.597], [3.588, 3.913, 18.755], [1.894, 3.908, 15.151], [4.149, 6.484, 15.287], [5.495, 4.742, 11.778], [1.85, 4.926, 13.654], [3.797, 5.18, 14.13], [3.739, 7.766, 18.276], [8.037, 5.321, 13.719], [5.49, 7.576, 15.193], [2.373, 10.4, 11.186], [4.48, 3.83, 12.876], [8.097, 6.856, 12.916], [5.781, 8.621, 13.202], [0.424, 9.352, 16.439], [7.281, 0.383, 17.334], [7.185, 3.872, 15.505]]}, "run_times": ["melt and quench of 2 cells with the learned potential PET-MAD, 64 runs (163 atoms): 1,989 to 5,285 s each on 4 vCPUs (AMD EPYC, Intel Xeon).", "r²SCAN relaxation, 127 runs (163 atoms): 100 to 832 s each on 16 vCPUs (AMD EPYC, Intel Xeon).", "HSE06 single point, 4 runs (163 atoms): 403 to 799 s each on 16 vCPUs (AMD EPYC, Intel Xeon)."]}